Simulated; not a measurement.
{"formula": "Li2HgGa2I6", "space_group": "P-1", "property": "relaxed structure and formation energy", "method": {"name": "r²SCAN+rVV10", "program": "dft"}, "notes": ["The values with spin–orbit coupling rest on a further run, with no atom moved. All the others leave it out.", "The hull is built from a list of measured and predicted phases of these elements, in the same method. Most of those were relaxed by a learned potential and then loosely by DFT, which in a few left the potential's cell as it was.", "A label such as I1 counts that element's sites, in the structure's order.", "Our list of phases has no other structure of this formula, so none was compared.", "The gap of a halide in r²SCAN+rVV10 is typically 25 to 35% too narrow, by our tests."], "caution": "Some of these results are doubtful; see the notes after them.", "values": {"formation_energy_eV_per_atom": -0.747, "energy_above_hull_meV_per_atom": 53, "cohesive_energy_eV_per_atom": 2.45, "band_gap_eV": 2.13, "gap_is_direct": false, "least_direct_gap_eV": 2.15, "density_g_per_cm3": 4.78, "volume_Å3_per_atom": 35.22, "magnetic_order": "none", "formation_energy_with_spin_orbit_eV_per_atom": -0.737, "band_gap_with_spin_orbit_eV": 2.07, "least_direct_gap_with_spin_orbit_eV": 2.14, "dimensions_of_bonding": 3, "is_polar": false, "nearest_neighbours_Å": {"Hg–Ga": 2.53, "Ga–I": 2.62, "Li–I": 2.72}, "neighbours": {"Li": "4 I (1 at 2.72, 2 at 2.73 and 1 at 2.86 Å) [LiI₄ tetrahedron, angles 98 to 126°]", "Hg": "2 Ga at 2.53 Å (180° apart)", "Ga": "1 Hg at 2.53 Å and 3 I (1 at 2.62, 1 at 2.65 and 1 at 2.70 Å) [GaI₃, with angles of 100, 102 and 103°]", "I1": "1 Ga at 2.62 Å and 1 Li at 2.73 Å", "I2": "1 Ga at 2.70 Å and 2 Li at 2.73 and 2.86 Å", "I3": "1 Ga at 2.65 Å and 1 Li at 2.72 Å"}, "shortest_distances_of_other_pairs_Å": {"Li–Li": 3.68}, "lowest_mixture_of_other_formulas": [{"formula": "LiGaI3", "space_group": "P2_1/m", "share_of_atoms": 0.909, "formation_energy_eV_per_atom": -0.88, "structure_is_from": "the Materials Project"}, {"formula": "Hg", "share_of_atoms": 0.091}], "energy_above_that_mixture_meV_per_atom": 53}, "structure": {"cell": {"a": 7.01, "b": 6.294, "c": 9.804, "alpha": 96.54, "beta": 93.71, "gamma": 114.69}, "sites": [["Li", "2i", 0.4183, 0.4665, 0.6737], ["Hg", "1a", 0, 0, 0], ["Ga", "2i", 0.1559, 0.8396, 0.1804], ["I", "2i", -0.084, 0.4422, 0.2632], ["I", "2i", 0.3033, 0.1435, 0.4205], ["I", "2i", 0.4844, 0.7525, 0.127]], "relaxed_in": "r²SCAN+rVV10", "before_relaxation": {"source": "a calculated one from the Alexandria database", "space_group": "P-1", "cell": {"a": 7.062, "b": 7.124, "c": 10.13, "alpha": 98.49, "beta": 96.49, "gamma": 110.63}, "sites": [["Li", "2i", 0.3786, 0.3756, 0.661], ["Hg", "1a", 0, 0, 0], ["Ga", "2i", 0.1999, 0.8968, 0.1872], ["I", "2i", 0.001, 0.607, 0.3133], ["I", "2i", 0.4169, 0.2268, 0.391], ["I", "2i", 0.4976, 0.7686, 0.1194]]}}, "notes_on_the_results": {"notes": ["DFT reaches this structure both by itself and after a learned potential has taken the relaxation's first steps. No distortion of lower symmetry was looked for, except any that an order of spins or orbitals brings, so the crystal may be unstable against one.", "The crystal's relaxation moved far from the starting structure.", "Through its 4 I, Li shares an edge with 1 Li, and corners with 4 Ga. Through its 3 I, Ga shares corners with 4 Li. That count leaves out Hg.", "The formation energy is relative to bcc Li, solid Hg, α-Ga and solid I₂.", "No moments survive from a start with parallel spins.", "The band gap is indirect, from a point near k = (0.17, 0.07, −0.13) to a point near k = (0.42, 0.03, −0.45). At their nearest, the two edges' k-points lie 0.29 Å⁻¹ apart. The least direct gap lies at a point near k = (0.42, 0.03, −0.45). Here k is in the reciprocal axes of the conventional cell."], "on_the_method": {"known_error": "On compounds with a large volume per atom in our tests, it missed measured formation enthalpies by 0.06 eV per atom and volumes by 1.7% on average. Its competing phases and elements may have used any of our builds. Put on one zero, their energies agreed within 0.13 meV per atom in nine of ten, but about one magnetic run in fifty ended in another state."}}, "run_times": {"relaxation_and_ground_state": ["The learned potential PET-MAD, first guess at the structure, which DFT may not use (11 atoms): 12 s on 4 vCPUs (Intel Xeon).", "r²SCAN+rVV10 single point, 2 runs (11 atoms, 24 k-points, spin-polarised): 8 s each on 16 vCPUs (Intel Xeon).", "r²SCAN+rVV10 single point (11 atoms, 18 k-points): 15 s on 4 vCPUs (Intel Xeon).", "r²SCAN+rVV10 relaxation, 5 runs (11 atoms): from 7 s (18 k-points, 2 steps) to 18 s (24 k-points, 8 steps) on 16 vCPUs, summing to 66 s.", "r²SCAN+rVV10 single point with band energies, 3 runs (11 atoms, 24 k-points): from 7 s (bands at 103 k-points) to 15 s (bands at 45 k-points) on 16 vCPUs, summing to 35 s.", "r²SCAN+rVV10+SOC single point with band energies (11 atoms, 18 k-points, bands at 14 k-points): 22 s on 16 vCPUs (Intel Xeon).", "Together these used 39 vCPU-minutes."]}}